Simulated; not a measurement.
{"formula": "Cs2Mn(SO4)2·6H2O", "space_group": "P2_1/c", "property": "surface energy and band edges", "of": {"face": "(0 0 1)", "termination": "half a plane of H, with H at 0.35 Å, O at 0.46 Å, half a plane of H at 0.56 Å and 2 O at 0.98 Å beneath it as cut"}, "method": {"name": "r²SCAN+U (U = 1.7 eV on Mn) on a slab", "program": "dft"}, "notes": ["The cut isn't flat, but goes round some atoms.", "With a U, the d or f electrons at a face may have several states, and no other was sought.", "The slab is bare and stoichiometric. A learned potential (PET-OMat) chose its cut and starting positions, from which r²SCAN+U relaxed it.", "The remaining notes are on the crystal's structure and ground state.", "In our tests on oxides of divalent Mn or Ni, the gap in r²SCAN with a U was mostly too narrow, by up to 1.8 eV.", "r²SCAN+U can choose the wrong magnetic order, or give one to a crystal that really has none."], "caution": "Some of these results are doubtful; see the notes after them.", "values": {"surface_energy_J_per_m2": null, "ionisation_energy_eV": null, "electron_affinity_eV": null}, "structure": {"cell": {"a": 6.388, "b": 12.946, "c": 9.388, "beta": 107.11}, "sites": [["Cs", "4e", 0.3546, 0.1441, 0.6324], ["Mn", "2a", 0, 0, 0], ["H", "4e", 0.0247, 0.6867, 0.6576], ["H", "4e", 0.079, 0.6011, 0.7814], ["H", "4e", 0.0899, 0.1312, 0.2426], ["H", "4e", 0.3182, 0.6442, 0.5205], ["H", "4e", 0.321, 0.1023, 0.219], ["H", "4e", 0.3443, 0.5661, 0.4014], ["S", "4e", 0.2612, 0.6441, 0.1025], ["O", "4e", 0.0013, 0.1138, 0.8237], ["O", "4e", 0.0613, 0.6811, 0.1376], ["O", "4e", 0.1649, 0.1149, 0.1683], ["O", "4e", 0.2007, 0.5783, 0.9681], ["O", "4e", 0.304, 0.5704, 0.4943], ["O", "4e", 0.3919, 0.7338, 0.08], ["O", "4e", 0.3977, 0.5821, 0.2299]], "relaxed_in": "r²SCAN+U (U = 1.7 eV on Mn)", "starting_structure": "a calculated one from the Materials Project", "slab": {"atoms": 124, "thickness_A": 17.9, "surface_cell": {"a": 6.39, "b": 12.95, "gamma": 90.0}}}, "ground_state": {"method": "r²SCAN+U", "program": "dft", "energy_above_hull_meV_per_atom": 0, "magnetic_order": "ferromagnetic", "kind_of_order_is_decided_in_this_method": false}, "notes_on_the_results": {"notes": ["More than 3.5 Å below the face, neighbouring atoms move 0.8 Å against each other as the slab relaxes, so it may no longer be a piece of this crystal. So its figures are unreliable, and none is given as a value.", "The cut breaks 4.8 Cs–O (3.14 to 3.29 Å) bonds per nm², besides 2.4 Cs–O (3.67 Å) contacts and 9.7 H···O (1.72 to 1.80 Å) hydrogen bonds, for the two new faces together.", "The remaining notes are on the crystal's structure and ground state.", "The magnetic order is undecided, since the lowest states are too close to rank with confidence.", "The gap depends on the order: in r²SCAN+U and on the same k-points, another state, with opposed spins and no net moment, has a gap that is 0.07 eV wider."], "on_the_method": {"known_error": "None applies, since it gives no value."}}, "run_times": {"this_property": ["The learned potential PET-OMat, first guess at the structure, which DFT may not use (62 atoms): 21 s on 4 vCPUs (AMD EPYC).", "The learned potential PET-OMat, screening and relaxations of candidate slabs, 5 runs: from 7 s (at most 96 atoms) to 35 min (at most 200 atoms, 13 faces) on 16 vCPUs (AMD EPYC), summing to 48 min.", "r²SCAN+U relaxation in a fixed cell, 7 runs (spin-polarised, cell with vacuum): from 83 s (62 atoms, 6 k-points, 9 steps) to 11 min (124 atoms, 6 k-points, 15 steps) on 16 vCPUs, summing to 43 min.", "r²SCAN+U single point, 12 runs (spin-polarised): from 15 s (62 atoms, 24 k-points) to 4.5 min (124 atoms, 12 k-points, cell with vacuum) on 16 vCPUs, summing to 20 min.", "r²SCAN+U single point with band energies, 5 runs (spin-polarised): from 29 s (62 atoms, 8 k-points, bands at 1 k-point) to 22 min (310 atoms, 4 k-points, bands at 12 k-points, cell with vacuum) on 16 vCPUs (Intel Xeon), summing to 42 min.", "HSE06 single point (62 atoms, 8 k-points, spin-polarised): 50 s on 32 vCPUs (Intel Xeon).", "HSE06 single point, 2 runs (spin-polarised, cell with vacuum): 3.1 min (62 atoms, 4 k-points) and 3.3 min (186 atoms, 1 k-point) on 16 vCPUs (Intel Xeon).", "Together these used 43 vCPU-hours.", "These runs were for 4 cuts of its faces together."]}}